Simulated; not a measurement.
{"formula": "Ba2CuGa4Ge3", "space_group": "P-4m2", "property": "optical response and colour of a metal", "method": {"name": "r²SCAN", "program": "dft", "known_error": "In our tests on 21 metals, its reflectance near 633 nm missed the measured one by 4 percentage points in the median, but by 19 to 28 in copper, TiN and AuAl₂, and in an earlier test by 38 in VN."}, "notes": ["The spectrum is that of independent particles, without local fields or spin–orbit coupling. The free electrons' damping isn't calculated, but taken as 0.1 eV. The transitions between bands are smeared by 0.1 eV, and their lifetimes, which would smooth peaks and dips, are left out.", "A reflectance is a flat surface's at normal incidence, and the colour is that of its mirror reflection in daylight. They and ε are means over polarisations. The film is free-standing and has that mean ε, and the sunlight is AM1.5G. The sphere is far smaller than the wavelength, and a value for a range is a mean over photon energy. The dip is the lowest clear local minimum from 390 to 750 nm, and its place is only rough.", "The lowest plasmon is taken as the first energy at which ε₁ rises through zero with an ε₂ under 2, or under 5 if that zero is sharp. The strongest peak of energy loss can lie far higher. Over 8 eV ε₁ often grazes zero, so the plasmon can be many eV wide, and another zero could have counted. Its energy hasn't been tested against measurement."], "values": {"unscreened_plasma_energy_of_free_electrons_eV": 3.49, "least_unscreened_plasma_energy_over_polarisations_eV": 1.36, "polarisation_of_plasmon_and_onset": "across c", "lowest_plasmon_eV": 12.39, "interband_onset_eV": null, "reflectance_percent": {"450 nm": 56, "550 nm": 54, "633 nm": 57, "650 nm": 58}, "permittivity_at_633_nm": {"ε1": -1.8, "ε2": 21}, "dip_in_reflectance": {"wavelength_nm": 570, "reflectance_percent": 53}, "interband_ε2": {"0.5 eV": 64, "0.75 eV": 38, "1 eV": 32, "1.25 eV": 25, "1.5 eV": 28, "2 eV": 20, "3 eV": 17, "5 eV": 6.8}, "plasmonic_quality_−ε1/ε2_at_633_nm": 0.09, "colour_CIELAB": {"L*": 79, "a*": 1, "b*": -2, "C*": 2}, "sunlight_absorbed_by_an_opaque_piece_percent": 40, "daylight_through_a_10_nm_film_percent": 21, "width_of_hyperbolic_range_eV": 0.0, "absorption_of_a_small_sphere_in_water_um2_per_um3": {"400 to 700 nm": 13, "700 to 1350 nm": 4.7}, "mean_interband_ε2_from_800_to_2500_nm": 34}, "structure": {"cell": {"a": 4.62, "c": 10.382}, "sites": [["Ba", "2g", 0, 0.5, 0.2445], ["Cu", "1a", 0, 0, 0], ["Ga", "1c", 0.5, 0.5, 0.5], ["Ga", "1d", 0, 0, 0.5], ["Ga", "2g", 0, 0.5, 0.8829], ["Ge", "1b", 0.5, 0.5, 0], ["Ge", "2g", 0, 0.5, 0.6279]], "relaxed_in": "r²SCAN", "starting_structure": "a calculated one from the Alexandria database"}, "ground_state": {"method": "r²SCAN", "program": "dft", "energy_above_hull_meV_per_atom": 95, "magnetic_order": "none"}, "notes_on_the_results": {"notes": ["The free electrons' plasma energy is 3.49 eV (4.2 across c and 1.4 along c). The plasmon is given for light polarised across c, where the crystal conducts best. That polarisation's ε₁ first rises through zero at 1.42 eV, but with an ε₂ of 24 that is too damped to count as a plasmon. The lowest zero that is sharp, or has little loss, is the plasmon at 12.39 eV.", "For light polarised across c, the ε₂ of the transitions between bands is already over 1 at 0.3 eV, the lowest energy that is looked at, so no onset is given. A clear window, in which it stays under 1 just above the plasmon, is looked for only where the plasmon lies under 5 eV.", "At 633 nm, by axis, ε is −4.4 + 20i across c and 3.3 + 22i along c. Depending on the polarisation, it reflects 58% across c and 53% along c, a contrast of 5 points.", "The absorption of a small sphere of it in water has no strong, clear peak between 0.5 and 5 eV, but rises to 75 μm² per μm³ by 5 eV. The sphere's plasmon needs ε₁ near −3.5 and a small ε₂.", "From 1.60 eV to 2.73 eV, ε₁ is negative for one polarisation and positive for another, and that is the widest of several such stretches. But to count as hyperbolic it has to be larger in size than ε₂ in both, and no such range is 0.05 eV wide. Within that stretch it comes nearest at 2.49 eV, where ε is −4.2 + 20i across c and 4.6 + 22i along c."]}, "run_times": {"this_property": ["r²SCAN single point with independent-particle optics (10 atoms, 294 k-points, 147-point k-mesh for the optics, 141 bands, k·p interpolation between the k-points): 70 s on 4 vCPUs (AMD EPYC)."]}}